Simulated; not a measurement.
{"material": "amorphous Sm₂O₃ on 4H-SiC", "family": "amorphous insulators on GaN and silicon carbide", "design": {"channel": "4H-SiC", "host": "Sm", "guest": null, "share": 0.4, "nitrogen": 0}, "what": "one periodic stack of partly crystallised Sm₂O₃ and 4H-SiC(0001), with two interfaces", "formula": "Sm36C120H24O66Si120", "method": "Quenched from the melt with the learned potential PET-MAD, and partly relaxed in r²SCAN (our DFT code) with the channel's inner planes held. The barriers use this stack's line-up, HSE06 edges for the channel, and dielectric-dependent PBE0 edges for the vibrating glass. The channel is two mirrored halves, whose backs are capped with hydrogen and face each other across a gap.", "check_against_measurements": {"summary": "Barriers for holes were compared with 18 photoemission values from three groups, mostly of simple oxides on GaN. A change of insulator within one group's values was 0.63 eV off, against 1.03 eV for predicting no change, but among the metal oxides alone it was hardly better than predicting no change. Barriers for electrons failed the same check (1.6 eV off, no better than no change), and oxynitrides, the interface's own dipole and the other properties are unchecked.", "properties": {"barrier for holes": {"bar": "missed, with an error in a change of 0.63 eV, where 0.5 was allowed and predicting no change gives 1.03", "least_change_taken_as_resolved": "0.65 eV"}}, "failed": {"barrier for electrons": "an error in a change of 1.63 eV, against a bar of 0.50 and 1.60 for predicting no change"}}, "known_limit": "Against 12 measured cases on GaN and SiC, ten of this method's conduction edges were within about 0.8 eV, as often high as low. MgO's was about 3 eV too low, and that of an oxide of Al and Ti 1.5 eV too high. So a change in the barrier for electrons between insulators was no better than predicting none. Where our DFT code holds a lanthanide's 4f shell in the core, it uses pslibrary's PAW files with an added f projector. That projector was set by agreement with VASP, so a repeat in VASP isn't wholly independent.", "caveats": ["The learned potential treated Sm as Y. DFT has Sm with its 4f shell in the core, so the edges leave out any 4f levels.", "By our own rule, a cell is partly crystallised if its cations' strongest Bragg peak is over half a perfect crystal's. Glassy ones have 0.15 to 0.4 of it, and some lie between.", "The hybrid's gaps of these glasses can miss those of real films by about 2 eV either way. Silica's is 9.9 eV against a measured 8.9 (Afanas'ev and Stesmans, 2000), and MgO's barriers on GaN are 2.3 eV for holes and 0.1 for electrons, against a measured 1.2 and 2.8 (Supardan and colleagues, 2019)."], "caution": "Some of these results are doubtful; see the notes after them.", "quench_ps": 13.8, "partly_crystallised": true, "strongest_bragg_peak_of_the_cations": 0.51, "barriers_ev": {"electrons": -0.567, "holes": 2.442}, "r2scan_gap_at_one_k_point_ev": 1.66, "largest_force_left_ev_angstrom": 0.136, "structure_from_learned_potential": {"lattice_angstrom": [[9.228, 5.328, 0.0], [-9.228, 5.328, 0.0], [0.0, 0.0, 45.041]], "sites_fractional": [["Si", 0.0035, 0.5054, 0.6008], ["Si", 0.1723, 0.8436, 0.6114], ["Si", 0.0017, 0.003, 0.6106], ["Si", 0.1716, 0.3391, 0.6091], ["Si", 0.3401, 0.6698, 0.6105], ["Si", 0.3381, 0.173, 0.6088], ["Si", 0.5059, 0.5025, 0.6102], ["Si", 0.6715, 0.8415, 0.6095], ["Si", 0.5071, 0.0067, 0.6081], ["Si", 0.6718, 0.3346, 0.6083], ["Si", 0.8395, 0.6718, 0.609], ["Si", 0.839, 0.1734, 0.6079], ["C", 0.1725, 0.6739, 0.5964], ["C", 0.3373, 0.0044, 0.595], ["C", 0.1686, 0.1704, 0.5953], ["C", 0.3388, 0.5033, 0.5952], ["C", 0.5028, 0.8365, 0.5948], ["C", 0.5056, 0.3377, 0.5946], ["C", 0.6709, 0.6714, 0.5957], ["C", 0.8377, 0.0054, 0.5948], ["C", 0.6726, 0.1708, 0.5934], ["C", 0.836, 0.5039, 0.5936], ["C", 0.0052, 0.838, 0.5952], ["C", 0.0057, 0.3388, 0.5937], ["Si", 0.1685, 0.6691, 0.5526], ["Si", 0.3335, 0.0007, 0.5531], ["Si", 0.1669, 0.167, 0.5532], ["Si", 0.335, 0.5005, 0.5532], ["Si", 0.5006, 0.8336, 0.553], ["Si", 0.5005, 0.334, 0.5529], ["Si", 0.6671, 0.6677, 0.5533], ["Si", 0.8338, 0.0003, 0.5529], ["Si", 0.6671, 0.1668, 0.5523], ["Si", 0.8329, 0.5006, 0.5516], ["Si", 0.0012, 0.8348, 0.5533], ["Si", 0.0008, 0.3334, 0.5516], ["C", 0.1667, 0.5, 0.5387], ["C", 0.3333, 0.8333, 0.5387], ["C", 0.1667, 1.0, 0.5387], ["C", 0.3333, 0.3333, 0.5387], ["C", 0.5, 0.6667, 0.5387], ["C", 0.5, 0.1667, 0.5387], ["C", 0.6667, 0.5, 0.5387], ["C", 0.8333, 0.8333, 0.5387], ["C", 0.6667, 1.0, 0.5387], ["C", 0.8333, 0.3333, 0.5387], ["C", 0.0, 0.6667, 0.5387], ["C", 0.0, 0.1667, 0.5387], ["Si", 0.1667, 0.5, 0.4966], ["Si", 0.3333, 0.8333, 0.4966], ["Si", 0.1667, 1.0, 0.4966], ["Si", 0.3333, 0.3333, 0.4966], ["Si", 0.5, 0.6667, 0.4966], ["Si", 0.5, 0.1667, 0.4966], ["Si", 0.6667, 0.5, 0.4966], ["Si", 0.8333, 0.8333, 0.4966], ["Si", 0.6667, 1.0, 0.4966], ["Si", 0.8333, 0.3333, 0.4966], ["Si", 0.0, 0.6667, 0.4966], ["Si", 0.0, 0.1667, 0.4966], ["C", 0.1667, 0.6667, 0.4826], ["C", 0.3333, 0.0, 0.4826], ["C", 0.1667, 0.1667, 0.4826], ["C", 0.3333, 0.5, 0.4826], ["C", 0.5, 0.8333, 0.4826], ["C", 0.5, 0.3333, 0.4826], ["C", 0.6667, 0.6667, 0.4826], ["C", 0.8333, 0.0, 0.4826], ["C", 0.6667, 0.1667, 0.4826], ["C", 0.8333, 0.5, 0.4826], ["C", 0.0, 0.8333, 0.4826], ["C", 0.0, 0.3333, 0.4826], ["Si", 0.1667, 0.6667, 0.4407], ["Si", 0.3333, 0.0, 0.4407], ["Si", 0.1667, 0.1667, 0.4407], ["Si", 0.3333, 0.5, 0.4407], ["Si", 0.5, 0.8333, 0.4407], ["Si", 0.5, 0.3333, 0.4407], ["Si", 0.6667, 0.6667, 0.4407], ["Si", 0.8333, 0.0, 0.4407], ["Si", 0.6667, 0.1667, 0.4407], ["Si", 0.8333, 0.5, 0.4407], ["Si", 0.0, 0.8333, 0.4407], ["Si", 0.0, 0.3333, 0.4407], ["C", 1.0, 0.5, 0.4269], ["C", 0.1667, 0.8333, 0.4269], ["C", 0.0, 0.0, 0.4269], ["C", 0.1667, 0.3333, 0.4269], ["C", 0.3333, 0.6667, 0.4269], ["C", 0.3333, 0.1667, 0.4269], ["C", 0.5, 0.5, 0.4269], ["C", 0.6667, 0.8333, 0.4269], ["C", 0.5, 1.0, 0.4269], ["C", 0.6667, 0.3333, 0.4269], ["C", 0.8333, 0.6667, 0.4269], ["C", 0.8333, 0.1667, 0.4269], ["Si", 1.0, 0.5, 0.3848], ["Si", 0.1667, 0.8333, 0.3848], ["Si", 0.0, 0.0, 0.3848], ["Si", 0.1667, 0.3333, 0.3848], ["Si", 0.3333, 0.6667, 0.3848], ["Si", 0.3333, 0.1667, 0.3848], ["Si", 0.5, 0.5, 0.3848], ["Si", 0.6667, 0.8333, 0.3848], ["Si", 0.5, 1.0, 0.3848], ["Si", 0.6667, 0.3333, 0.3848], ["Si", 0.8333, 0.6667, 0.3848], ["Si", 0.8333, 0.1667, 0.3848], ["C", 0.1667, 0.6667, 0.3708], ["C", 0.3333, 0.0, 0.3708], ["C", 0.1667, 0.1667, 0.3708], ["C", 0.3333, 0.5, 0.3708], ["C", 0.5, 0.8333, 0.3708], ["C", 0.5, 0.3333, 0.3708], ["C", 0.6667, 0.6667, 0.3708], ["C", 0.8333, 0.0, 0.3708], ["C", 0.6667, 0.1667, 0.3708], ["C", 0.8333, 0.5, 0.3708], ["C", 0.0, 0.8333, 0.3708], ["C", 0.0, 0.3333, 0.3708], ["H", 0.1667, 0.6667, 0.3471], ["H", 0.3333, 0.0, 0.3471], ["H", 0.1667, 0.1667, 0.3471], ["H", 0.3333, 0.5, 0.3471], ["H", 0.5, 0.8333, 0.3471], ["H", 0.5, 0.3333, 0.3471], ["H", 0.6667, 0.6667, 0.3471], ["H", 0.8333, 0.0, 0.3471], ["H", 0.6667, 0.1667, 0.3471], ["H", 0.8333, 0.5, 0.3471], ["H", 0.0, 0.8333, 0.3471], ["H", 0.0, 0.3333, 0.3471], ["Si", 0.0007, 0.4995, 0.0011], ["Si", 0.1604, 0.8312, 0.0002], ["Si", 0.995, 0.9972, 0.0008], ["Si", 0.1649, 0.3334, 0.9984], ["Si", 0.3341, 0.6685, 0.9993], ["Si", 0.3302, 0.1627, 0.9986], ["Si", 0.5005, 0.5027, 0.9985], ["Si", 0.6664, 0.8382, 0.9999], ["Si", 0.4946, 0.9976, 0.0007], ["Si", 0.6632, 0.3284, 0.9986], ["Si", 0.8293, 0.6594, 0.9999], ["Si", 0.8327, 0.1656, 0.9998], ["C", 0.1669, 0.6676, 0.0139], ["C", 0.3286, 0.9981, 0.0142], ["C", 0.1652, 0.1662, 0.0127], ["C", 0.3321, 0.4995, 0.0128], ["C", 0.4981, 0.8331, 0.0143], ["C", 0.4981, 0.3325, 0.0123], ["C", 0.6659, 0.6679, 0.0131], ["C", 0.8323, 0.0013, 0.0147], ["C", 0.6647, 0.1647, 0.0134], ["C", 0.8299, 0.4943, 0.0139], ["C", 0.9943, 0.8297, 0.0141], ["C", 0.9996, 0.3319, 0.0139], ["Si", 0.1672, 0.6672, 0.0558], ["Si", 0.3324, 0.9998, 0.0559], ["Si", 0.1668, 0.167, 0.0553], ["Si", 0.3331, 0.4998, 0.0553], ["Si", 0.4995, 0.8331, 0.0559], ["Si", 0.4997, 0.3333, 0.0551], ["Si", 0.6665, 0.6669, 0.0554], ["Si", 0.833, 0.0002, 0.0562], ["Si", 0.6666, 0.1667, 0.0556], ["Si", 0.8323, 0.4987, 0.0558], ["Si", 0.9988, 0.8325, 0.0559], ["Si", 0.0001, 0.3328, 0.0558], ["C", 0.1667, 0.5, 0.0698], ["C", 0.3333, 0.8333, 0.0698], ["C", 0.1667, 1.0, 0.0698], ["C", 0.3333, 0.3333, 0.0698], ["C", 0.5, 0.6667, 0.0698], ["C", 0.5, 0.1667, 0.0698], ["C", 0.6667, 0.5, 0.0698], ["C", 0.8333, 0.8333, 0.0698], ["C", 0.6667, 1.0, 0.0698], ["C", 0.8333, 0.3333, 0.0698], ["C", 0.0, 0.6667, 0.0698], ["C", 0.0, 0.1667, 0.0698], ["Si", 0.1667, 0.5, 0.1118], ["Si", 0.3333, 0.8333, 0.1118], ["Si", 0.1667, 1.0, 0.1118], ["Si", 0.3333, 0.3333, 0.1118], ["Si", 0.5, 0.6667, 0.1118], ["Si", 0.5, 0.1667, 0.1118], ["Si", 0.6667, 0.5, 0.1118], ["Si", 0.8333, 0.8333, 0.1118], ["Si", 0.6667, 1.0, 0.1118], ["Si", 0.8333, 0.3333, 0.1118], ["Si", 0.0, 0.6667, 0.1118], ["Si", 0.0, 0.1667, 0.1118], ["C", 0.1667, 0.6667, 0.1258], ["C", 0.3333, 0.0, 0.1258], ["C", 0.1667, 0.1667, 0.1258], ["C", 0.3333, 0.5, 0.1258], ["C", 0.5, 0.8333, 0.1258], ["C", 0.5, 0.3333, 0.1258], ["C", 0.6667, 0.6667, 0.1258], ["C", 0.8333, 0.0, 0.1258], ["C", 0.6667, 0.1667, 0.1258], ["C", 0.8333, 0.5, 0.1258], ["C", 0.0, 0.8333, 0.1258], ["C", 0.0, 0.3333, 0.1258], ["Si", 0.1667, 0.6667, 0.1677], ["Si", 0.3333, 0.0, 0.1677], ["Si", 0.1667, 0.1667, 0.1677], ["Si", 0.3333, 0.5, 0.1677], ["Si", 0.5, 0.8333, 0.1677], ["Si", 0.5, 0.3333, 0.1677], ["Si", 0.6667, 0.6667, 0.1677], ["Si", 0.8333, 0.0, 0.1677], ["Si", 0.6667, 0.1667, 0.1677], ["Si", 0.8333, 0.5, 0.1677], ["Si", 0.0, 0.8333, 0.1677], ["Si", 0.0, 0.3333, 0.1677], ["C", 1.0, 0.5, 0.1816], ["C", 0.1667, 0.8333, 0.1816], ["C", 0.0, 0.0, 0.1816], ["C", 0.1667, 0.3333, 0.1816], ["C", 0.3333, 0.6667, 0.1816], ["C", 0.3333, 0.1667, 0.1816], ["C", 0.5, 0.5, 0.1816], ["C", 0.6667, 0.8333, 0.1816], ["C", 0.5, 1.0, 0.1816], ["C", 0.6667, 0.3333, 0.1816], ["C", 0.8333, 0.6667, 0.1816], ["C", 0.8333, 0.1667, 0.1816], ["Si", 1.0, 0.5, 0.2236], ["Si", 0.1667, 0.8333, 0.2236], ["Si", 0.0, 0.0, 0.2236], ["Si", 0.1667, 0.3333, 0.2236], ["Si", 0.3333, 0.6667, 0.2236], ["Si", 0.3333, 0.1667, 0.2236], ["Si", 0.5, 0.5, 0.2236], ["Si", 0.6667, 0.8333, 0.2236], ["Si", 0.5, 1.0, 0.2236], ["Si", 0.6667, 0.3333, 0.2236], ["Si", 0.8333, 0.6667, 0.2236], ["Si", 0.8333, 0.1667, 0.2236], ["C", 0.1667, 0.6667, 0.2376], ["C", 0.3333, 0.0, 0.2376], ["C", 0.1667, 0.1667, 0.2376], ["C", 0.3333, 0.5, 0.2376], ["C", 0.5, 0.8333, 0.2376], ["C", 0.5, 0.3333, 0.2376], ["C", 0.6667, 0.6667, 0.2376], ["C", 0.8333, 0.0, 0.2376], ["C", 0.6667, 0.1667, 0.2376], ["C", 0.8333, 0.5, 0.2376], ["C", 0.0, 0.8333, 0.2376], ["C", 0.0, 0.3333, 0.2376], ["H", 0.1667, 0.6667, 0.2614], ["H", 0.3333, 0.0, 0.2614], ["H", 0.1667, 0.1667, 0.2614], ["H", 0.3333, 0.5, 0.2614], ["H", 0.5, 0.8333, 0.2614], ["H", 0.5, 0.3333, 0.2614], ["H", 0.6667, 0.6667, 0.2614], ["H", 0.8333, 0.0, 0.2614], ["H", 0.6667, 0.1667, 0.2614], ["H", 0.8333, 0.5, 0.2614], ["H", 0.0, 0.8333, 0.2614], ["H", 0.0, 0.3333, 0.2614], ["O", 0.4754, 0.9189, 0.6987], ["O", 0.6678, 0.4423, 0.903], ["O", 0.3437, 0.6656, 0.6461], ["Sm", 0.6133, 0.3454, 0.86], ["Sm", 0.8462, 0.4762, 0.9322], ["O", 0.0343, 0.6739, 0.9096], ["O", 0.3434, 0.1827, 0.6447], ["O", 0.8441, 0.4842, 0.8437], ["O", 0.12, 0.0197, 0.9098], ["O", 0.5864, 0.5361, 0.8246], ["O", 0.7863, 0.7949, 0.79], ["O", 0.4768, 0.1445, 0.9063], ["O", 0.9591, 0.3515, 0.911], ["Sm", 0.3468, 0.5044, 0.8608], ["O", 0.0693, 0.6803, 0.8006], ["O", 0.1556, 0.3336, 0.9612], ["O", 0.1972, 0.0601, 0.6974], ["O", 0.1317, 0.5013, 0.8554], ["Sm", 0.2611, 0.9032, 0.8031], ["Sm", 0.274, 0.2912, 0.6798], ["O", 0.9861, 0.0685, 0.7605], ["Sm", 0.5135, 0.6778, 0.6755], ["Sm", 0.9912, 0.8337, 0.677], ["O", 0.8564, 0.1949, 0.6436], ["O", 0.7309, 0.9602, 0.8279], ["Sm", 0.4767, 0.3333, 0.9316], ["O", 0.7283, 0.6942, 0.6974], ["O", 0.8169, 0.2482, 0.7003], ["Sm", 0.1825, 0.0627, 0.8633], ["Sm", 0.7958, 0.8844, 0.8699], ["Sm", 0.6519, 0.0896, 0.9305], ["Sm", 0.9056, 0.2042, 0.7394], ["Sm", 0.9957, 0.1512, 0.9325], ["Sm", 0.6767, 0.1357, 0.8078], ["O", 0.5041, 0.7151, 0.7576], ["O", 0.3079, 0.4887, 0.8046], ["O", 0.0912, 0.4765, 0.7557], ["O", 0.2634, 0.8935, 0.8552], ["O", 0.1927, 0.0733, 0.8089], ["O", 0.7526, 0.766, 0.9099], ["O", 0.6661, 0.1665, 0.8571], ["Sm", 0.3083, 0.4811, 0.7468], ["O", 0.6651, 0.8542, 0.9642], ["O", 0.485, 0.9991, 0.9645], ["Sm", 0.9895, 0.6144, 0.7409], ["O", 0.5227, 0.0247, 0.6438], ["O", 0.9225, 0.2485, 0.8092], ["O", 0.3658, 0.2949, 0.8578], ["Sm", 0.3818, 0.0454, 0.6769], ["O", 0.1792, 0.8574, 0.6478], ["Sm", 0.8089, 0.6137, 0.8079], ["Sm", 0.9501, 0.0296, 0.808], ["O", 0.5109, 0.5019, 0.647], ["O", 0.3472, 0.5018, 0.9084], ["O", 0.0113, 0.1185, 0.8566], ["Sm", 0.1764, 0.0543, 0.7445], ["O", 0.3323, 0.1551, 0.9619], ["Sm", 0.6977, 0.0422, 0.6762], ["O", 0.8049, 0.0624, 0.8995], ["O", 0.3935, 0.4979, 0.7042], ["O", 0.7399, 0.973, 0.7223], ["Sm", 0.5624, 0.7379, 0.8074], ["O", 0.4721, 0.8763, 0.9108], ["O", 0.834, 0.1625, 0.9631], ["O", 0.5245, 0.2763, 0.7032], ["O", 0.5543, 0.2589, 0.8046], ["O", 0.1476, 0.833, 0.964], ["O", 0.7743, 0.5147, 0.7608], ["Sm", 0.0443, 0.6728, 0.8619], ["O", 0.8294, 0.6398, 0.9637], ["O", 0.4708, 0.9085, 0.8071], ["O", 0.3386, 0.6685, 0.9627], ["Sm", 0.4863, 0.9266, 0.8638], ["O", 0.9939, 0.9918, 0.6463], ["Sm", 0.5793, 0.2964, 0.7503], ["Sm", 0.6998, 0.4803, 0.6786], ["O", 0.3257, 0.9703, 0.7565], ["O", 0.0091, 0.5015, 0.9651], ["Sm", 0.1713, 0.519, 0.9323], ["Sm", 0.5387, 0.7051, 0.9308], ["Sm", 0.5121, 0.9241, 0.7447], ["O", 0.506, 0.5108, 0.9619], ["O", 0.1617, 0.345, 0.6452], ["Sm", 0.9103, 0.2565, 0.8655], ["O", 0.9497, 0.8201, 0.8476], ["O", 0.3603, 0.3011, 0.7579], ["O", 0.6592, 0.3201, 0.9612], ["O", 0.9983, 0.8241, 0.732], ["Sm", 0.0914, 0.4769, 0.8053], ["Sm", 0.3838, 0.3168, 0.807], ["Sm", 0.9995, 0.384, 0.6748], ["O", 0.691, 0.3444, 0.6436], ["Sm", 0.78, 0.8081, 0.7401], ["O", 0.8467, 0.6626, 0.6446], ["Sm", 0.9538, 0.8173, 0.9335], ["Sm", 0.3123, 0.9623, 0.932], ["O", 0.6747, 0.1524, 0.7591], ["O", 0.9444, 0.5602, 0.6949], ["O", 0.671, 0.8551, 0.6457], ["O", 0.9841, 0.9937, 0.9644], ["O", 0.1019, 0.3045, 0.7085], ["O", 0.5121, 0.7329, 0.8579]]}, "structure_after_r2scan": {"lattice_angstrom": [[9.228, 5.328, 0.0], [-9.228, 5.328, 0.0], [0.0, 0.0, 45.041]], "sites_fractional": [["Si", 0.0012, 0.5039, 0.5988], ["Si", 0.1674, 0.8376, 0.6096], ["Si", 0.0004, 0.0019, 0.6099], ["Si", 0.171, 0.337, 0.6082], ["Si", 0.3356, 0.6659, 0.6096], ["Si", 0.337, 0.1682, 0.6077], ["Si", 0.5033, 0.5001, 0.6091], ["Si", 0.6701, 0.8385, 0.6086], ["Si", 0.5049, 0.0032, 0.6072], ["Si", 0.6712, 0.3319, 0.6079], ["Si", 0.8344, 0.6684, 0.6075], ["Si", 0.8376, 0.1708, 0.6071], ["C", 0.17, 0.6708, 0.5951], ["C", 0.3351, 0.0002, 0.5943], ["C", 0.1681, 0.1685, 0.5949], ["C", 0.337, 0.5015, 0.5946], ["C", 0.5005, 0.8334, 0.5946], ["C", 0.5047, 0.3352, 0.5944], ["C", 0.6677, 0.6691, 0.5948], ["C", 0.8362, 0.0035, 0.5943], ["C", 0.6707, 0.168, 0.5932], ["C", 0.8338, 0.5016, 0.5928], ["C", 0.0017, 0.8355, 0.5946], ["C", 0.0043, 0.3374, 0.5934], ["Si", 0.1681, 0.6684, 0.5519], ["Si", 0.3331, 0.9999, 0.5527], ["Si", 0.167, 0.1668, 0.553], ["Si", 0.3349, 0.5002, 0.5529], ["Si", 0.5003, 0.8328, 0.5529], ["Si", 0.5006, 0.3335, 0.5528], ["Si", 0.6664, 0.6674, 0.5529], ["Si", 0.8333, 0.9999, 0.5527], ["Si", 0.6667, 0.1662, 0.5521], ["Si", 0.8325, 0.5001, 0.5511], ["Si", 0.0005, 0.8346, 0.5529], ["Si", 0.0006, 0.3332, 0.5512], ["C", 0.1667, 0.5, 0.5387], ["C", 0.3333, 0.8333, 0.5387], ["C", 0.1667, 1.0, 0.5387], ["C", 0.3333, 0.3333, 0.5387], ["C", 0.5, 0.6667, 0.5387], ["C", 0.5, 0.1667, 0.5387], ["C", 0.6667, 0.5, 0.5387], ["C", 0.8333, 0.8333, 0.5387], ["C", 0.6667, 1.0, 0.5387], ["C", 0.8333, 0.3333, 0.5387], ["C", 0.0, 0.6667, 0.5387], ["C", 0.0, 0.1667, 0.5387], ["Si", 0.1667, 0.5, 0.4966], ["Si", 0.3333, 0.8333, 0.4966], ["Si", 0.1667, 1.0, 0.4966], ["Si", 0.3333, 0.3333, 0.4966], ["Si", 0.5, 0.6667, 0.4966], ["Si", 0.5, 0.1667, 0.4966], ["Si", 0.6667, 0.5, 0.4966], ["Si", 0.8333, 0.8333, 0.4966], ["Si", 0.6667, 1.0, 0.4966], ["Si", 0.8333, 0.3333, 0.4966], ["Si", 0.0, 0.6667, 0.4966], ["Si", 0.0, 0.1667, 0.4966], ["C", 0.1667, 0.6667, 0.4826], ["C", 0.3333, 0.0, 0.4826], ["C", 0.1667, 0.1667, 0.4826], ["C", 0.3333, 0.5, 0.4826], ["C", 0.5, 0.8333, 0.4826], ["C", 0.5, 0.3333, 0.4826], ["C", 0.6667, 0.6667, 0.4826], ["C", 0.8333, 0.0, 0.4826], ["C", 0.6667, 0.1667, 0.4826], ["C", 0.8333, 0.5, 0.4826], ["C", 0.0, 0.8333, 0.4826], ["C", 0.0, 0.3333, 0.4826], ["Si", 0.1667, 0.6667, 0.4407], ["Si", 0.3333, 0.0, 0.4407], ["Si", 0.1667, 0.1667, 0.4407], ["Si", 0.3333, 0.5, 0.4407], ["Si", 0.5, 0.8333, 0.4407], ["Si", 0.5, 0.3333, 0.4407], ["Si", 0.6667, 0.6667, 0.4407], ["Si", 0.8333, 0.0, 0.4407], ["Si", 0.6667, 0.1667, 0.4407], ["Si", 0.8333, 0.5, 0.4407], ["Si", 0.0, 0.8333, 0.4407], ["Si", 0.0, 0.3333, 0.4407], ["C", 1.0, 0.5, 0.4269], ["C", 0.1667, 0.8333, 0.4269], ["C", 0.0, 0.0, 0.4269], ["C", 0.1667, 0.3333, 0.4269], ["C", 0.3333, 0.6667, 0.4269], ["C", 0.3333, 0.1667, 0.4269], ["C", 0.5, 0.5, 0.4269], ["C", 0.6667, 0.8333, 0.4269], ["C", 0.5, 1.0, 0.4269], ["C", 0.6667, 0.3333, 0.4269], ["C", 0.8333, 0.6667, 0.4269], ["C", 0.8333, 0.1667, 0.4269], ["Si", 1.0, 0.5, 0.3848], ["Si", 0.1667, 0.8333, 0.3848], ["Si", 0.0, 0.0, 0.3848], ["Si", 0.1667, 0.3333, 0.3848], ["Si", 0.3333, 0.6667, 0.3848], ["Si", 0.3333, 0.1667, 0.3848], ["Si", 0.5, 0.5, 0.3848], ["Si", 0.6667, 0.8333, 0.3848], ["Si", 0.5, 1.0, 0.3848], ["Si", 0.6667, 0.3333, 0.3848], ["Si", 0.8333, 0.6667, 0.3848], ["Si", 0.8333, 0.1667, 0.3848], ["C", 0.1667, 0.6667, 0.3708], ["C", 0.3333, 0.0, 0.3708], ["C", 0.1667, 0.1667, 0.3708], ["C", 0.3333, 0.5, 0.3708], ["C", 0.5, 0.8333, 0.3708], ["C", 0.5, 0.3333, 0.3708], ["C", 0.6667, 0.6667, 0.3708], ["C", 0.8333, 0.0, 0.3708], ["C", 0.6667, 0.1667, 0.3708], ["C", 0.8333, 0.5, 0.3708], ["C", 0.0, 0.8333, 0.3708], ["C", 0.0, 0.3333, 0.3708], ["H", 0.1667, 0.6667, 0.3471], ["H", 0.3333, 0.0, 0.3471], ["H", 0.1667, 0.1667, 0.3471], ["H", 0.3333, 0.5, 0.3471], ["H", 0.5, 0.8333, 0.3471], ["H", 0.5, 0.3333, 0.3471], ["H", 0.6667, 0.6667, 0.3471], ["H", 0.8333, 0.0, 0.3471], ["H", 0.6667, 0.1667, 0.3471], ["H", 0.8333, 0.5, 0.3471], ["H", 0.0, 0.8333, 0.3471], ["H", 0.0, 0.3333, 0.3471], ["Si", 0.9966, 0.4975, 0.0015], ["Si", 0.1592, 0.8285, 0.0017], ["Si", 0.9957, 0.9986, 0.0024], ["Si", 0.1657, 0.3344, 0.9994], ["Si", 0.3321, 0.6668, 0.9998], ["Si", 0.3303, 0.1606, 0.9998], ["Si", 0.4985, 0.4986, 0.999], ["Si", 0.6662, 0.8354, 0.0006], ["Si", 0.4966, 0.997, 0.002], ["Si", 0.6634, 0.3256, 0.9996], ["Si", 0.828, 0.6607, 0.0019], ["Si", 0.8327, 0.1639, 0.0016], ["C", 0.1647, 0.6645, 0.0144], ["C", 0.3289, 0.9959, 0.0147], ["C", 0.1662, 0.1668, 0.0135], ["C", 0.3325, 0.4994, 0.0133], ["C", 0.4977, 0.8312, 0.0145], ["C", 0.4979, 0.3304, 0.0128], ["C", 0.6631, 0.6652, 0.0139], ["C", 0.8312, 0.9989, 0.0156], ["C", 0.6652, 0.1633, 0.0146], ["C", 0.8285, 0.4942, 0.0146], ["C", 0.9945, 0.8303, 0.0151], ["C", 0.9994, 0.3319, 0.0143], ["Si", 0.1668, 0.6663, 0.056], ["Si", 0.3324, 0.9993, 0.0562], ["Si", 0.167, 0.1673, 0.0557], ["Si", 0.3332, 0.4999, 0.0555], ["Si", 0.4994, 0.8326, 0.0561], ["Si", 0.4998, 0.333, 0.0553], ["Si", 0.6656, 0.6663, 0.0558], ["Si", 0.8326, 0.9996, 0.0566], ["Si", 0.6667, 0.1664, 0.0562], ["Si", 0.832, 0.4984, 0.0562], ["Si", 0.9988, 0.8327, 0.0565], ["Si", 0.0002, 0.333, 0.056], ["C", 0.1667, 0.5, 0.0698], ["C", 0.3333, 0.8333, 0.0698], ["C", 0.1667, 1.0, 0.0698], ["C", 0.3333, 0.3333, 0.0698], ["C", 0.5, 0.6667, 0.0698], ["C", 0.5, 0.1667, 0.0698], ["C", 0.6667, 0.5, 0.0698], ["C", 0.8333, 0.8333, 0.0698], ["C", 0.6667, 1.0, 0.0698], ["C", 0.8333, 0.3333, 0.0698], ["C", 0.0, 0.6667, 0.0698], ["C", 0.0, 0.1667, 0.0698], ["Si", 0.1667, 0.5, 0.1118], ["Si", 0.3333, 0.8333, 0.1118], ["Si", 0.1667, 1.0, 0.1118], ["Si", 0.3333, 0.3333, 0.1118], ["Si", 0.5, 0.6667, 0.1118], ["Si", 0.5, 0.1667, 0.1118], ["Si", 0.6667, 0.5, 0.1118], ["Si", 0.8333, 0.8333, 0.1118], ["Si", 0.6667, 1.0, 0.1118], ["Si", 0.8333, 0.3333, 0.1118], ["Si", 0.0, 0.6667, 0.1118], ["Si", 0.0, 0.1667, 0.1118], ["C", 0.1667, 0.6667, 0.1258], ["C", 0.3333, 0.0, 0.1258], ["C", 0.1667, 0.1667, 0.1258], ["C", 0.3333, 0.5, 0.1258], ["C", 0.5, 0.8333, 0.1258], ["C", 0.5, 0.3333, 0.1258], ["C", 0.6667, 0.6667, 0.1258], ["C", 0.8333, 0.0, 0.1258], ["C", 0.6667, 0.1667, 0.1258], ["C", 0.8333, 0.5, 0.1258], ["C", 0.0, 0.8333, 0.1258], ["C", 0.0, 0.3333, 0.1258], ["Si", 0.1667, 0.6667, 0.1677], ["Si", 0.3333, 0.0, 0.1677], ["Si", 0.1667, 0.1667, 0.1677], ["Si", 0.3333, 0.5, 0.1677], ["Si", 0.5, 0.8333, 0.1677], ["Si", 0.5, 0.3333, 0.1677], ["Si", 0.6667, 0.6667, 0.1677], ["Si", 0.8333, 0.0, 0.1677], ["Si", 0.6667, 0.1667, 0.1677], ["Si", 0.8333, 0.5, 0.1677], ["Si", 0.0, 0.8333, 0.1677], ["Si", 0.0, 0.3333, 0.1677], ["C", 1.0, 0.5, 0.1816], ["C", 0.1667, 0.8333, 0.1816], ["C", 0.0, 0.0, 0.1816], ["C", 0.1667, 0.3333, 0.1816], ["C", 0.3333, 0.6667, 0.1816], ["C", 0.3333, 0.1667, 0.1816], ["C", 0.5, 0.5, 0.1816], ["C", 0.6667, 0.8333, 0.1816], ["C", 0.5, 1.0, 0.1816], ["C", 0.6667, 0.3333, 0.1816], ["C", 0.8333, 0.6667, 0.1816], ["C", 0.8333, 0.1667, 0.1816], ["Si", 1.0, 0.5, 0.2236], ["Si", 0.1667, 0.8333, 0.2236], ["Si", 0.0, 0.0, 0.2236], ["Si", 0.1667, 0.3333, 0.2236], ["Si", 0.3333, 0.6667, 0.2236], ["Si", 0.3333, 0.1667, 0.2236], ["Si", 0.5, 0.5, 0.2236], ["Si", 0.6667, 0.8333, 0.2236], ["Si", 0.5, 1.0, 0.2236], ["Si", 0.6667, 0.3333, 0.2236], ["Si", 0.8333, 0.6667, 0.2236], ["Si", 0.8333, 0.1667, 0.2236], ["C", 0.1667, 0.6667, 0.2376], ["C", 0.3333, 0.0, 0.2376], ["C", 0.1667, 0.1667, 0.2376], ["C", 0.3333, 0.5, 0.2376], ["C", 0.5, 0.8333, 0.2376], ["C", 0.5, 0.3333, 0.2376], ["C", 0.6667, 0.6667, 0.2376], ["C", 0.8333, 0.0, 0.2376], ["C", 0.6667, 0.1667, 0.2376], ["C", 0.8333, 0.5, 0.2376], ["C", 0.0, 0.8333, 0.2376], ["C", 0.0, 0.3333, 0.2376], ["H", 0.1667, 0.6667, 0.2614], ["H", 0.3333, 0.0, 0.2614], ["H", 0.1667, 0.1667, 0.2614], ["H", 0.3333, 0.5, 0.2614], ["H", 0.5, 0.8333, 0.2614], ["H", 0.5, 0.3333, 0.2614], ["H", 0.6667, 0.6667, 0.2614], ["H", 0.8333, 0.0, 0.2614], ["H", 0.6667, 0.1667, 0.2614], ["H", 0.8333, 0.5, 0.2614], ["H", 0.0, 0.8333, 0.2614], ["H", 0.0, 0.3333, 0.2614], ["O", 0.4577, 0.8751, 0.6971], ["O", 0.6138, 0.4197, 0.9059], ["O", 0.3272, 0.6571, 0.6453], ["Sm", 0.5827, 0.3204, 0.8628], ["Sm", 0.8121, 0.4835, 0.9329], ["O", 0.0545, 0.6848, 0.9107], ["O", 0.3425, 0.1672, 0.6434], ["O", 0.8286, 0.4556, 0.8454], ["O", 0.1281, 0.0485, 0.913], ["O", 0.5632, 0.5213, 0.8282], ["O", 0.7745, 0.7656, 0.7929], ["O", 0.4235, 0.1164, 0.8965], ["O", 0.918, 0.3444, 0.9122], ["Sm", 0.3381, 0.4946, 0.8613], ["O", 0.0382, 0.6562, 0.7998], ["O", 0.1636, 0.3397, 0.9624], ["O", 0.1759, 0.0416, 0.6955], ["O", 0.1222, 0.4935, 0.8567], ["Sm", 0.2407, 0.8808, 0.7998], ["Sm", 0.2752, 0.2789, 0.6776], ["O", 0.9608, 0.0378, 0.7601], ["Sm", 0.503, 0.684, 0.6761], ["Sm", 0.9732, 0.8204, 0.6761], ["O", 0.8591, 0.1941, 0.6428], ["O", 0.7154, 0.9487, 0.8279], ["Sm", 0.3973, 0.3146, 0.9283], ["O", 0.7322, 0.7, 0.6961], ["O", 0.8184, 0.2572, 0.7013], ["Sm", 0.1815, 0.0482, 0.8653], ["Sm", 0.7822, 0.8699, 0.8712], ["Sm", 0.668, 0.1081, 0.9319], ["Sm", 0.904, 0.2024, 0.7413], ["Sm", 0.0048, 0.1609, 0.9332], ["Sm", 0.666, 0.1241, 0.8075], ["O", 0.5087, 0.7019, 0.7565], ["O", 0.302, 0.4856, 0.8038], ["O", 0.0824, 0.468, 0.7546], ["O", 0.2504, 0.8702, 0.851], ["O", 0.1871, 0.0598, 0.8078], ["O", 0.7531, 0.7378, 0.9102], ["O", 0.6551, 0.1518, 0.8589], ["Sm", 0.3021, 0.4705, 0.744], ["O", 0.6686, 0.8476, 0.9647], ["O", 0.4942, 0.0009, 0.9658], ["Sm", 0.9661, 0.5901, 0.738], ["O", 0.5192, 0.0163, 0.6431], ["O", 0.9131, 0.2313, 0.8042], ["O", 0.3469, 0.2843, 0.8581], ["Sm", 0.357, 0.0076, 0.6756], ["O", 0.1671, 0.8393, 0.646], ["Sm", 0.7671, 0.554, 0.805], ["Sm", 0.9406, 0.007, 0.8092], ["O", 0.5038, 0.4961, 0.6459], ["O", 0.3192, 0.4742, 0.91], ["O", 0.0103, 0.1204, 0.8566], ["Sm", 0.1645, 0.0474, 0.743], ["O", 0.3305, 0.1474, 0.9633], ["Sm", 0.6983, 0.0438, 0.6754], ["O", 0.8033, 0.0511, 0.9013], ["O", 0.4178, 0.4855, 0.7036], ["O", 0.7313, 0.9677, 0.7219], ["Sm", 0.5504, 0.7213, 0.8078], ["O", 0.4688, 0.8722, 0.9128], ["O", 0.8369, 0.1591, 0.9651], ["O", 0.4957, 0.243, 0.6992], ["O", 0.5653, 0.2777, 0.8041], ["O", 0.142, 0.8235, 0.9657], ["O", 0.7409, 0.4942, 0.755], ["Sm", 0.029, 0.6621, 0.8614], ["O", 0.8242, 0.6487, 0.9657], ["O", 0.4569, 0.8898, 0.8033], ["O", 0.3324, 0.6692, 0.9631], ["Sm", 0.4734, 0.9191, 0.8654], ["O", 0.9938, 0.9954, 0.6455], ["Sm", 0.5495, 0.2636, 0.7466], ["Sm", 0.6752, 0.471, 0.6773], ["O", 0.3429, 0.993, 0.7544], ["O", 0.9922, 0.4968, 0.9654], ["Sm", 0.153, 0.5365, 0.9313], ["Sm", 0.536, 0.6962, 0.9313], ["Sm", 0.5084, 0.9096, 0.7443], ["O", 0.498, 0.4997, 0.9623], ["O", 0.1617, 0.3434, 0.6441], ["Sm", 0.9017, 0.2547, 0.866], ["O", 0.9546, 0.8277, 0.8509], ["O", 0.3431, 0.2884, 0.7567], ["O", 0.6635, 0.3091, 0.9629], ["O", 0.9967, 0.8096, 0.734], ["Sm", 0.0806, 0.4651, 0.8047], ["Sm", 0.3678, 0.3044, 0.8065], ["Sm", 0.0026, 0.3915, 0.6728], ["O", 0.6963, 0.3395, 0.6431], ["Sm", 0.7711, 0.7954, 0.7413], ["O", 0.83, 0.6516, 0.6429], ["Sm", 0.9633, 0.8283, 0.9351], ["Sm", 0.3168, 0.9497, 0.9339], ["O", 0.6691, 0.143, 0.7583], ["O", 0.9448, 0.5667, 0.6904], ["O", 0.6708, 0.8503, 0.6448], ["O", 0.9876, 0.9998, 0.9662], ["O", 0.1097, 0.3073, 0.7092], ["O", 0.5133, 0.726, 0.8626]]}, "definitions": "The barrier for holes is the channel's valence edge less the insulator's, and that for electrons is the insulator's conduction edge less the channel's. By our own rule, the glass's valence edge passes over one filled level for every 20 anions, which in oxides usually puts it 0.2 to 0.7 eV under the highest, and with nitrogen can put it further. Its conduction edge passes over up to as many empty levels that are spread over fewer than ten atoms.", "notes_on_the_results": {"caveats": ["Half or more of this design's stacks partly crystallised, so its mean barriers aren't those of a wholly amorphous insulator."]}, "run_times": ["r²SCAN and HSE06 on the channel's crystal in our DFT code (8 atoms): 8 s on 16 vCPUs (Intel Xeon).", "melt, quench and vibrations of the glass with PET-MAD, 6 runs (95 atoms): 1,280 to 1,773 s each on 4 vCPUs (AMD EPYC).", "r²SCAN relaxation of the glass in our DFT code, 6 runs (95 atoms): 160 to 521 s each on 16 vCPUs (AMD EPYC, Intel Xeon).", "levels of the glass in our DFT code, once with HSE06 and twice with dielectric-dependent PBE0, 6 runs (95 atoms): 225 to 435 s each on 16 vCPUs (AMD EPYC, Intel Xeon).", "melt and quench of the insulator on the channel with PET-MAD, 10 runs (270 atoms): 891 to 1,647 s each on 16 vCPUs (AMD EPYC, Intel Xeon).", "r²SCAN relaxation of the stack in our DFT code, 10 runs (366 atoms): 288 to 755 s each on 16 vCPUs (AMD EPYC, Intel Xeon)."]}